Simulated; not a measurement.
{"formula": "Ag3PdSc3O8", "space_group": "C2/m", "property": "electronic permittivity and Born charges", "method": {"name": "HSE06 perturbation theory, with the ions held, on the structure from r²SCAN", "program": "dft", "known_error": "In our tests of HSE06 on 19 crystals without moments, the electronic permittivity was typically 2% from the measured one, and at worst 35% too low."}, "notes": ["The indices and the reflectance, at normal incidence, hold well below the gap and above the vibrations, and the polarisability is by Clausius and Mossotti's relation. A single permittivity is a mean over directions, and the single index and the reflectance follow from the mean electronic permittivity. The principal indices are listed lowest first, and the birefringence is their spread.", "Tensors have x along a and y in the plane of a and b, and a Born tensor is that of the atom at its site's listed position, with a row for each direction of the field. An element's sites are numbered in the structure's order.", "The structure's stability wasn't tested in HSE06.", "The remaining notes are on the crystal's structure and ground state.", "r²SCAN puts Cu's and Ag's filled d levels too high, so such a compound's gap is typically 0.8 to 1.5 eV too narrow, and can close."], "caution": "Some of these results are doubtful; see the notes after them.", "values": {"electronic_permittivity": 4.8, "refractive_index": 2.19, "principal_refractive_indices": [2.073, 2.247, 2.25], "birefringence": 0.178, "reflectance_below_the_gap": 0.139, "electronic_polarisability_Å3_per_formula_unit": 28.5, "electronic_permittivity_tensor": [[5.03, 0, 0.16], [0, 5.05, 0], [0.16, 0, 4.33]], "born_charges_e": [{"site": "Ag1", "mean": 0.99, "tensor": [[0.67, 0, -0.1], [0, 0.53, 0], [-0.14, 0, 1.78]]}, {"site": "Ag2", "mean": 1.0, "tensor": [[0.61, 0.05, 0.1], [0.08, 0.59, -0.29], [-0.02, -0.14, 1.8]]}, {"site": "Pd", "mean": 2.83, "tensor": [[3.59, 0, 0.15], [0, 3.59, 0], [0.74, 0, 1.3]]}, {"site": "Sc1", "mean": 3.85, "tensor": [[3.74, 0, -0.66], [0, 5.28, 0], [-0.65, 0, 2.53]]}, {"site": "Sc2", "mean": 3.78, "tensor": [[5.02, -1.19, 0.68], [-0.78, 4.2, 0.54], [0.08, 0.88, 2.13]]}, {"site": "O1", "mean": -2.35, "tensor": [[-2.57, 0, -0.02], [0, -2.28, 0], [0.16, 0, -2.2]]}, {"site": "O2", "mean": -2.2, "tensor": [[-3.37, 0, -0.17], [0, -2.15, 0], [0.06, 0, -1.06]]}, {"site": "O3", "mean": -2.04, "tensor": [[-1.84, 0.38, -0.15], [0.35, -2.53, 0.15], [-0.13, 0.25, -1.74]]}]}, "structure": {"cell": {"a": 10.95, "b": 6.285, "c": 7.523, "beta": 124.53}, "sites": [["Ag", "2a", 0, 0, 0], ["Ag", "4e", 0.25, 0.25, 0], ["Pd", "2d", 0, 0.5, 0.5], ["Sc", "2c", 0, 0, 0.5], ["Sc", "4f", 0.25, 0.25, 0.5], ["O", "4i", 0.0998, 0, 0.3344], ["O", "4i", 0.4004, 0, 0.6601], ["O", "8j", 0.1451, 0.2582, 0.6685]], "relaxed_in": "r²SCAN", "starting_structure": "a calculated one from the Alexandria database"}, "ground_state": {"method": "r²SCAN", "program": "dft", "energy_above_hull_meV_per_atom": 70, "magnetic_order": "none"}, "notes_on_the_results": {"notes": ["Where the gap without exact exchange is narrow or closed, as it is here, HSE06's electronic permittivity can be far off."]}, "run_times": {"this_property": ["HSE06 single point (15 atoms, 45 k-points): 10 s on 16 vCPUs (AMD EPYC).", "HSE06 DFPT permittivity and Born charges with their ground state (15 atoms, 45 k-points, further k-points of its own for the field's response): 74 s on 32 vCPUs (Intel Xeon).", "Together these used 42 vCPU-minutes."]}}